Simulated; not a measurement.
{"formula": "CrCo2Ni6", "space_group": "Fmmm", "property": "magnetic ground state among collinear orders", "method": {"name": "r²SCAN", "program": "dft", "known_error": "On metals of V to Ni other than oxides and halides in our tests, it told rightly whether a magnet has a net moment or is an antiferromagnet in 82 of 96, made strong magnets' net moments 14% too large on average, and gave moments to 13 of 22 that have no magnetic order. Its competing phases and elements may have used any of our builds. Put on one zero, their energies agreed within 0.13 meV per atom in nine of ten, but about one magnetic run in fifty ended in another state."}, "notes": ["The moments are spins alone, and a site's is that within a sphere whose radius is about 0.4 of its atom's shortest bond.", "A label such as Ni1 counts that element's sites, in the structure's order.", "Moments that are too large can reverse the polarisation's sign, as they do in iron.", "r²SCAN puts the magnetic metals Cr, Fe and Co too low in energy beside many of their compounds, so one that has been made can seem unstable, most of all where that element is among its competing phases.", "In our tests r²SCAN made most magnetic metals' net moments too large, a few by over half. A weak moment can be several times too large, and even a large one may not be real."], "caution": "Some of these results are doubtful; see the notes after them.", "structure": {"cell": {"a": 3.492, "b": 10.496, "c": 10.592}, "sites": [["Cr", "4a", 0, 0, 0], ["Co", "8h", 0, 0.328, 0], ["Ni", "8i", 0, 0, 0.3331], ["Ni", "16m", 0, 0.1673, 0.1664]], "relaxed_in": "r²SCAN", "starting_structure": "a calculated one from the Alexandria database"}, "values": {"magnetic_order": "ferrimagnetic", "kind_of_order_is_decided_in_this_method": true, "net_moment_μB_per_formula_unit": 3.9, "magnetisation_T": 0.47, "site_moments_μB": {"Cr": -2.62, "Co": 1.9, "Ni1": 0.53, "Ni2": 0.61}, "spin_polarisation_at_fermi_level_percent": -67, "list_of_orders": [{"order": "the ground state's order (spins opposed in none of the Co–Co pairs at 2.36 Å, all of the Co–Cr pairs at 2.56 Å and none of the Co–Co pairs at 5.50 Å)", "energy_meV_per_magnetic_atom": -18.6}, {"order": "parallel spins", "energy_meV_per_magnetic_atom": 0}, {"order": "spins opposed in none of the Co–Co pairs at 2.36 Å, all of the Co–Cr pairs at 2.56 Å and all of the Co–Co pairs at 5.50 Å", "energy_meV_per_magnetic_atom": 11.5}, {"order": "spins opposed in all of the Co–Co pairs at 2.36 Å, all of the Co–Cr pairs at 2.56 Å and none of the Co–Co pairs at 5.50 Å", "energy_meV_per_magnetic_atom": 66}]}, "ground_state": {"method": "r²SCAN", "program": "dft", "energy_above_hull_meV_per_atom": 52}, "notes_on_the_results": {"notes": ["By their coarse meshes of k-points, the list's energies can be several meV off.", "The polarisation is averaged over about 0.1 eV, and is negative since it favours the minority spin.", "Spins are parallel out to 2.46 Å, and opposed in all of the Cr–Ni1 pairs at 2.48 Å and in all of the Cr–Ni2 pairs at 2.49 Å.", "This is the lowest state found from 13 collinear starts. The list's distances and energies, per Cr or Co or Ni atom, are from rougher runs with fewer k-points, on the structure relaxed from parallel spins. With the two compared states relaxed and with the full k-points, this state lies 23 meV per Cr or Co or Ni atom below parallel spins. The list leaves out further states, from +26 up."]}}